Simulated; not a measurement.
{"material": "amorphous B₃₈C₃₁N₂₀H₁₁ at 3.148 g/cm³", "nominal_atomic_percent": {"B": 38.0, "C": 31.0, "H": 11.0, "N": 20.0}, "how_its_cells_were_made": "Learned potentials (NEPs) cooled 6 melts of about 109 atoms (starting temperature 4000 K) at 35 to 140 K/ps, at the stated density. Of several coolings of each, the amorphous one of lowest energy was annealed by the learned potential PET-MAD. The amorphous ones were 6 from NEP89. VASP, in r²SCAN+rVV10 without spin, then relaxed each glass's atoms at 0 K. Springs hindered gas molecules from forming while it was hot. The density is an input. So fast a quench leaves far more dangling bonds than a real film has, and the composition may really crystallise or unmix.", "cell": "Number 2 of 6. One cell's values scatter about the glass's.", "atoms_in_the_cell": {"B": 42, "C": 34, "H": 12, "N": 22}, "structure": {"method": "A learned potential's quench, last relaxed in r²SCAN+rVV10 by our DFT code.", "cubic_cell_side_angstrom": 8.545, "positions_angstrom": {"B": [[7.05, 1.47, 8.21], [6.57, 2.77, 6.0], [5.61, 8.26, 8.38], [0.55, 3.14, 0.55], [5.47, 6.09, 0.51], [2.19, 4.29, 1.98], [4.57, 8.22, 5.21], [4.04, 6.01, 4.52], [4.08, 6.62, 7.08], [5.1, 3.19, 2.06], [0.15, 7.91, 2.75], [6.97, 2.77, 1.6], [0.44, 3.88, 3.47], [4.95, 3.66, 3.65], [5.9, 6.6, 6.41], [7.28, 0.67, 4.97], [3.22, 8.11, 0.34], [0.58, 2.1, 5.17], [3.04, 5.71, 0.83], [1.9, 2.32, 7.21], [2.45, 0.29, 2.43], [2.48, 8.04, 3.91], [0.45, 5.39, 1.81], [7.08, 2.78, 4.02], [3.96, 3.3, 0.83], [1.29, 4.83, 5.49], [4.94, 1.75, 4.42], [7.51, 4.93, 5.53], [7.14, 6.2, 0.88], [6.02, 0.59, 2.92], [3.89, 0.39, 6.66], [1.91, 6.2, 3.33], [4.37, 7.14, 2.4], [5.76, 0.46, 6.25], [5.01, 2.11, 7.84], [1.99, 0.04, 6.04], [1.57, 6.6, 0.47], [0.21, 1.47, 2.74], [7.6, 3.92, 8.0], [2.5, 2.48, 3.52], [0.2, 7.09, 4.91], [7.91, 7.94, 6.96]], "C": [[2.71, 4.08, 3.45], [5.79, 4.49, 7.76], [2.95, 2.03, 0.88], [6.79, 4.09, 6.67], [3.69, 4.08, 5.73], [6.84, 4.95, 2.95], [0.5, 5.8, 8.23], [1.72, 7.35, 7.0], [0.19, 5.86, 5.76], [2.68, 6.12, 7.14], [3.55, 2.58, 5.84], [6.0, 7.69, 2.4], [3.15, 0.35, 5.07], [6.54, 4.81, 0.52], [1.6, 2.0, 0.19], [7.71, 5.98, 2.3], [5.73, 0.47, 4.56], [5.64, 1.63, 1.82], [5.62, 1.19, 0.41], [8.15, 0.39, 8.17], [6.19, 7.38, 0.93], [7.32, 7.25, 2.99], [0.55, 4.33, 7.96], [3.88, 4.51, 4.28], [7.27, 1.79, 2.77], [7.59, 4.23, 4.03], [0.35, 6.67, 6.99], [1.79, 8.01, 8.42], [3.37, 1.79, 4.69], [0.92, 0.6, 0.35], [2.54, 4.84, 6.46], [6.4, 4.11, 1.81], [0.92, 0.37, 1.9], [1.41, 3.83, 6.79]], "H": [[4.0, 3.84, 7.47], [6.01, 5.52, 3.38], [7.16, 6.97, 4.03], [6.61, 6.07, 5.57], [7.72, 8.19, 0.3], [3.48, 1.18, 0.47], [0.43, 1.03, 6.85], [3.93, 1.6, 2.47], [4.54, 5.01, 1.96], [2.2, 4.06, 8.54], [4.68, 4.32, 6.09], [7.96, 6.15, 8.41]], "N": [[1.56, 4.78, 4.02], [6.37, 7.88, 6.98], [1.25, 1.33, 6.27], [4.34, 5.9, 1.49], [5.27, 5.83, 7.57], [4.61, 6.8, 5.59], [1.07, 7.35, 3.8], [6.09, 1.75, 6.88], [0.71, 3.94, 1.91], [2.88, 4.29, 0.72], [4.75, 3.54, 8.07], [3.29, 6.77, 3.62], [1.78, 6.03, 1.86], [8.14, 8.23, 5.44], [2.94, 1.7, 2.3], [4.16, 7.97, 7.78], [5.71, 2.91, 4.6], [1.0, 2.33, 3.78], [3.52, 8.09, 1.69], [3.66, 1.84, 6.98], [7.7, 2.06, 5.23], [7.62, 2.69, 0.29]]}}, "density": {"method": "It's an input.", "g_per_cm3": 3.15}, "pressure": {"method": "The static pressure at that density, in r²SCAN+rVV10 by our DFT code.", "known_error": "It was within 1.5 GPa of VASP's in 19 films. It depends on the quench, and isn't a prediction of a deposited film's stress.", "caution": "Some of these results are doubtful; see the notes after them.", "gpa": 38.6, "notes_on_the_results": {"caution": ["At this density the quenched network is strongly compressed, so the values below aren't those of a film that is free of stress."]}}, "thermal_conductivity": {"method": "Calculated by the harmonic theory of Allen and Feldman, in r²SCAN+rVV10 without spin, by our plane-wave PAW DFT code. That relaxed the cell's atoms again at its volume, to 0.003 eV/Å, and found its force constants by perturbation theory, at 500 eV and the k-point (¼, ¼, ¼). They were interpolated to 4×4×4 wavevectors, with the long-ranged forces of the Born charges. A mode's diffusivity sums its couplings to the others by the heat flux, and we gave that sum's delta function a Gaussian's standard deviation of 2.7 meV, which is four spacings of the lower half of the modes. The modes have Bose–Einstein statistics, and the structure is frozen at every temperature. Anharmonicity, the long free paths of sound waves, any electrons' heat and a film's interfaces are left out.", "known_error": "It failed its check, and can read far too low. For 17 films of silicon nitride, silicon and carbon at room temperature, it gave a median 0.7 of the measured value, and 0.4 to 1.0 for eight in ten. It told them apart no better than one constant does. Hydrogenated silicon came out at a third of the measured value, and a bulk diamond-like carbon at under a tenth. Three carbon films read 0.8 to 1.5 at room temperature, and 0.4 to 0.9 at 100 K.", "cautions": ["Some of these results are doubtful; see the notes after them."], "at_300_k_w_per_m_k": 2.04, "along_x_y_and_z_at_300_k_w_per_m_k": [1.93, 2.25, 1.94], "by_temperature_w_per_m_k": {"100 K": 0.44, "150 K": 0.864, "200 K": 1.3, "250 K": 1.7, "300 K": 2.04, "400 K": 2.55, "500 K": 2.89, "600 K": 3.12}, "notes_on_the_results": {"cautions": ["In this cell, halving or doubling the Gaussian changes the value at 300 K by 11%.", "In this cell, halving or doubling the Gaussian changes the value at 100 K by 35%."]}}, "dielectric_response": {"method": "Perturbation theory in r²SCAN+rVV10 by our DFT code, on a shifted 2×2×2 mesh, with the ions' part from the harmonic modes at Γ. One soft mode can dominate that part in a cell.", "known_error": "These weren't checked against measurements, and defect levels in a quenched cell's gap can inflate them. In 16 cells the electronic constant was a median 7% above that of a method in VASP, and the static one 11%.", "electronic_dielectric_constant": 7.97, "static_dielectric_constant": 13.0, "mean_born_charges_e": {"B": 1.66, "C": -0.73, "H": 0.23, "N": -2.18}}, "run_times": ["r²SCAN+rVV10 relaxation, perturbation theory with a field and Allen–Feldman sums in our DFT code (110 atoms): 429 s on 16 vCPUs (AMD EPYC)."]}